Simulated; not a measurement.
{"material": "Ta₂Si on ZnO(10-10)", "family": "contacts to zinc oxide and gallium oxide", "design": {"semiconductor": "ZnO", "face": "(10-10)", "contact": "Ta2Si"}, "name": "Ta₂Si on ZnO(10-10)", "semiconductor": "ZnO", "semiconductor_face": "(10-10)", "contact": "Ta2Si", "contact_structure": "CuAl₂ type", "contact_space_group": "I4/mcm", "spin": "none, so any magnetic order is left out", "terminating_element": null, "segregated_element": null, "method": "Periodic cells of alternating semiconductor and contact, each with two interfaces and its own orientation of the contact, which takes the strain. The learned potential PET-MAD chose each cell's endings and arrangement. Our DFT code then relaxed all but the semiconductor's middle in r²SCAN (PAW, 480 eV). A barrier joins r²SCAN's Fermi level to the bulk's HSE06 band edges through the electrostatic potential in that middle, with spin–orbit coupling in the valence edge. It and the interface energy are means of the cell's two interfaces. The interface energy is against the bulk semiconductor and the strained contact, whose strain energy is the learned potential's, at the chemical potentials given, which are in the middle of any range that is left free, and against the pure element for any added atoms. That with no reservoir has each cell at the potentials that favour it least, of those that the two crystals allow. A relaxation has settled once its forces are under 0.12 eV/Å and the next step promises under 0.03 eV, or once they are under 0.35 eV/Å and two steps have gained under 0.03 eV.", "check_against_measurements": {"summary": "This method failed its comparison with measurements on such contacts. Against published electron barriers of 28 contacts on ZnO and β-Ga₂O₃, it was 0.57 eV off (root mean square), and 0.28 eV too low on average. The difference between two contacts was 0.75 eV off, which is worse than the 0.25 eV of predicting none, as it makes barriers vary with the metal far more than measured ones do. Compounds and interface energies are unchecked. That comparison came before the search was made to favour stoichiometric faces, and a rerun of most of its cases was still worse than predicting none. The calculated gaps of ZnO and β-Ga₂O₃ are only 2.50 and 4.19 eV, against a measured 3.35 (as quoted in Allen's thesis, University of Canterbury, 2008) and 4.88 (as quoted by Mock et al., Physical Review B 96, 245205, 2017), so hole barriers are probably too low. So these values are this method's, and aren't known to be a real contact's.", "properties": {}}, "notes": ["every interface is clean and at 0 K; the search lets the outer 3 to 4 Å of each crystal mix, which for a reactive metal can take up most or all of the contact, as that may be only 11 Å thick", "the search is short and can miss the lowest arrangement, and the barriers have no image lowering or band bending", "the k-mesh is shifted to leave out the zone's centre, so states at a band's very edge aren't sampled; a negative barrier means that the Fermi level lies in the band, and its size is rough", "VASP supplied the band edges' small steps from the k-mesh to the true extrema, and the spin–orbit shift", "in choosing the cells, any more or less O than a stoichiometric face has was priced at whichever end of the semiconductor's range of chemical potentials favours it least"], "caution": "Some of these results are doubtful; see the notes after them.", "electron_barrier_eV": -0.32, "hole_barrier_eV": 2.82, "hse06_band_gap_eV": 2.5, "interface_energy_J_per_m2": -1.49, "interface_energy_with_no_reservoir_J_per_m2": 1.16, "values_are": "means over the cells", "cells_without_a_result": 0, "barrier_standard_error_eV": 0.27, "barrier_standard_error_is": "from the 0.27 eV by which such a contact's cells usually scatter", "chemical_potentials_against_the_elements_eV": {"Zn": -1.64, "O": -1.64, "Ta": -0.46, "Si": -0.92}, "cells": [{"contact_face": "(100)", "contact_strains_percent": [5.1, 3.4], "area_angstrom2": 33.8, "formula": "O33Si8Ta19Zn27", "electron_barrier_eV": -0.32, "hole_barrier_eV": 2.82, "interface_energy_J_per_m2": -1.49, "rough_electron_barriers_at_the_semiconductors_upper_and_lower_faces_from_the_field_in_its_middle_eV": [-0.51, -0.13], "k_mesh": [6, 4, 1], "largest_force_eV_per_angstrom": 0.206, "relaxation_settled": true, "thickest_mixed_layer_angstrom": 1.8, "contact_atoms": 27, "contact_atoms_over_3.6_angstrom_from_the_semiconductors": 11, "structure_from_the_learned_potential": {"lattice_angstrom": [[0.0, 5.226, 0.0], [-6.478, 0.0, 0.0], [2.173, 0.564, 35.545]], "species": ["Ta", "Ta", "Si", "Si", "O", "Ta", "Ta", "O", "Ta", "O", "O", "O", "Zn", "O", "Zn", "O", "Zn", "Zn", "O", "O", "Zn", "Zn", "O", "Zn", "O", "Zn", "O", "Zn", "O", "Zn", "O", "Zn", "O", "Zn", "O", "Zn", "O", "Zn", "O", "Zn", "O", "Zn", "O", "Zn", "O", "Zn", "O", "Zn", "O", "Zn", "O", "Zn", "O", "Zn", "Zn", "O", "O", "Zn", "O", "O", "Zn", "Zn", "O", "Zn", "O", "Ta", "O", "Ta", "O", "Ta", "Ta", "Si", "Si", "Ta", "Ta", "Ta", "Ta", "Si", "Si", "Ta", "Ta", "Ta", "Ta", "Si", "Si", "Ta", "Ta"], "cartesian_positions_angstrom": [[-5.262, 5.142, -14.209], [-1.042, 2.6, -14.1], [-3.155, 3.907, -13.186], [-3.201, 1.281, -13.153], [-6.404, 4.002, -12.768], [-5.349, 2.327, -12.274], [-1.084, 0.236, -12.11], [-5.907, 0.862, -11.048], [-3.937, 5.228, -10.876], [-4.816, 3.495, -10.576], [-2.033, 0.077, -10.414], [-4.16, 0.775, -9.117], [-4.753, 2.621, -8.851], [-6.32, 3.15, -7.589], [-3.298, 5.205, -7.514], [-3.344, 3.236, -7.504], [0.018, 5.034, -7.24], [-1.622, 2.595, -6.733], [-1.637, 0.594, -6.657], [-4.888, 0.604, -6.457], [-4.836, 2.557, -6.34], [-4.854, 0.007, -4.587], [-4.858, 3.276, -4.59], [-1.629, -0.011, -4.685], [-1.611, 3.22, -4.8], [0.0, 2.62, -3.74], [0.0, 0.64, -3.74], [-3.239, 2.62, -3.74], [-3.239, 0.64, -3.74], [-3.239, 0.008, -1.87], [-3.239, 3.253, -1.87], [0.0, 0.008, -1.87], [0.0, 3.253, -1.87], [-4.858, 2.62, -0.935], [-4.858, 0.64, -0.935], [-1.619, 2.62, -0.935], [-1.619, 0.64, -0.935], [-1.619, 0.008, 0.935], [-1.619, 3.253, 0.935], [-4.858, 0.008, 0.935], [-4.858, 3.253, 0.935], [-3.239, 2.62, 1.87], [-3.239, 0.64, 1.87], [0.0, 2.62, 1.87], [0.0, 0.64, 1.87], [0.0, 0.008, 3.74], [0.0, 3.253, 3.74], [-3.239, 0.008, 3.74], [-3.239, 3.253, 3.74], [-1.629, 2.6, 4.619], [-1.625, 0.625, 4.696], [-4.847, 2.615, 4.628], [-4.856, 0.637, 4.695], [-4.795, 5.199, 6.517], [-1.693, 5.18, 6.532], [-1.637, 3.212, 6.54], [-4.812, 3.221, 6.572], [-6.47, 2.485, 7.149], [-0.036, 0.58, 7.389], [-3.23, 0.61, 7.567], [-3.209, 2.586, 7.546], [-6.042, 5.177, 9.144], [-3.078, 3.328, 9.335], [-3.531, 0.133, 9.446], [-5.596, 2.432, 10.636], [-3.653, 3.063, 11.122], [-0.709, 4.903, 11.121], [-5.187, 0.578, 11.505], [-1.808, 2.469, 11.878], [-2.093, 0.505, 12.336], [-6.397, 3.316, 12.368], [-4.217, 4.412, 13.408], [-4.325, 1.862, 13.497], [-2.086, 3.096, 14.194], [-6.393, 0.521, 14.333], [-5.339, 3.175, 15.467], [-3.174, 0.507, 15.437], [-1.045, 4.419, 16.336], [-1.028, 1.853, 16.343], [-3.192, 3.129, 17.313], [-5.336, 0.532, 17.313], [-2.11, 0.519, 18.391], [-6.432, 3.142, 18.411], [-4.265, 1.84, 19.377], [-4.274, 4.436, 19.352], [-6.488, 0.562, 20.281], [-2.039, 3.118, 20.316]]}, "structure_relaxed_in_r2scan": {"lattice_angstrom": [[0.0, 5.226, 0.0], [-6.478, 0.0, 0.0], [2.234, 0.503, 35.469]], "species": ["Ta", "Ta", "Si", "Si", "O", "Ta", "Ta", "O", "Ta", "O", "O", "O", "Zn", "O", "Zn", "O", "Zn", "Zn", "O", "O", "Zn", "Zn", "O", "Zn", "O", "Zn", "O", "Zn", "O", "Zn", "O", "Zn", "O", "Zn", "O", "Zn", "O", "Zn", "O", "Zn", "O", "Zn", "O", "Zn", "O", "Zn", "O", "Zn", "O", "Zn", "O", "Zn", "O", "Zn", "Zn", "O", "O", "Zn", "O", "O", "Zn", "Zn", "O", "Zn", "O", "Ta", "O", "Ta", "O", "Ta", "Ta", "Si", "Si", "Ta", "Ta", "Ta", "Ta", "Si", "Si", "Ta", "Ta", "Ta", "Ta", "Si", "Si", "Ta", "Ta"], "cartesian_positions_angstrom": [[-5.305, 5.177, -14.128], [-1.103, 2.618, -14.047], [-3.218, 3.928, -13.171], [-3.218, 1.316, -13.107], [-6.5, 3.987, -12.68], [-5.41, 2.316, -12.282], [-1.187, 0.213, -12.047], [-5.96, 0.948, -10.987], [-3.976, 5.24, -10.894], [-4.798, 3.504, -10.585], [-2.072, 0.028, -10.347], [-4.205, 0.765, -9.097], [-4.763, 2.61, -8.881], [-6.305, 3.178, -7.582], [-3.272, 5.224, -7.558], [-3.338, 3.249, -7.51], [0.065, 5.078, -7.298], [-1.608, 2.61, -6.766], [-1.607, 0.603, -6.671], [-4.865, 0.62, -6.442], [-4.814, 2.575, -6.349], [-4.854, 0.006, -4.595], [-4.858, 3.275, -4.581], [-1.628, -0.004, -4.715], [-1.612, 3.223, -4.796], [0.0, 2.62, -3.74], [0.0, 0.64, -3.74], [-3.239, 2.62, -3.74], [-3.239, 0.64, -3.74], [-3.239, 0.008, -1.87], [-3.239, 3.253, -1.87], [0.0, 0.008, -1.87], [0.0, 3.253, -1.87], [-4.858, 2.62, -0.935], [-4.858, 0.64, -0.935], [-1.619, 2.62, -0.935], [-1.619, 0.64, -0.935], [-1.619, 0.008, 0.935], [-1.619, 3.253, 0.935], [-4.858, 0.008, 0.935], [-4.858, 3.253, 0.935], [-3.239, 2.62, 1.87], [-3.239, 0.64, 1.87], [0.0, 2.62, 1.87], [0.0, 0.64, 1.87], [0.0, 0.008, 3.74], [0.0, 3.253, 3.74], [-3.239, 0.008, 3.74], [-3.239, 3.253, 3.74], [-1.626, 2.617, 4.655], [-1.626, 0.64, 4.682], [-4.85, 2.627, 4.66], [-4.855, 0.647, 4.685], [-4.825, 5.254, 6.535], [-1.677, 5.238, 6.547], [-1.626, 3.263, 6.546], [-4.814, 3.265, 6.565], [-6.465, 2.62, 7.33], [-0.042, 0.684, 7.426], [-3.24, 0.646, 7.571], [-3.208, 2.619, 7.535], [-6.084, 5.085, 9.115], [-3.046, 3.306, 9.346], [-3.515, 0.102, 9.447], [-5.58, 2.353, 10.663], [-3.672, 3.018, 11.114], [-0.725, 4.851, 11.152], [-5.158, 0.487, 11.513], [-1.799, 2.455, 11.913], [-2.111, 0.505, 12.359], [-6.364, 3.259, 12.366], [-4.192, 4.359, 13.421], [-4.324, 1.831, 13.504], [-2.095, 3.059, 14.233], [-6.366, 0.46, 14.343], [-5.372, 3.122, 15.47], [-3.158, 0.473, 15.421], [-1.044, 4.391, 16.33], [-1.033, 1.799, 16.346], [-3.175, 3.099, 17.331], [-5.352, 0.494, 17.318], [-2.135, 0.487, 18.372], [-6.414, 3.109, 18.367], [-4.271, 1.8, 19.374], [-4.276, 4.402, 19.356], [-6.472, 0.525, 20.23], [-2.052, 3.049, 20.267]]}}], "notes_on_the_results": {"notes": ["in cell 1 one or more of the contact's atoms have at least four O neighbours, as in their oxide, which the mixed layer's thickness can miss; the barrier is that of this reacted interface", "in cell 1 the two interfaces together hold much more O than the semiconductor's formula gives, as the search could add and remove atoms; a real contact with less O to draw on could have another barrier", "at electron barriers under 0.37 eV the Fermi level is inside r²SCAN's own conduction band, whose electrons may hold the barrier up", "in its cell the two crystals have mixed, so the interface isn't abrupt: the barrier there is that of the mixed layer found, and not of the contact's own crystal and face, and the interface energy includes the heat of that reaction, as far as this thin cell and short search let it go", "the search could add or remove atoms at the chemical potentials given, as if from a reservoir, and the interface energy includes what that gained; had the two crystals been their only source, with pure elements left over, the same cells would give 1.16 J/m², or less if those elements reacted in turn"]}, "run_times": ["structure search with the learned potential PET-MAD (87 atoms): 465 s on 16 vCPUs (AMD EPYC).", "r²SCAN relaxation in our DFT code (87 atoms): 197 s on 16 vCPUs (Intel Xeon).", "r²SCAN single point in our DFT code (87 atoms): 359 s on 16 vCPUs (Intel Xeon)."]}